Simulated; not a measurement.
{"formula": "Ti2VTe4", "space_group": "C2/m", "property": "relaxed structure and formation energy", "method": {"name": "r²SCAN+rVV10", "program": "dft", "known_error": "On compounds with a large volume per atom in our tests, it missed measured formation enthalpies by 0.06 eV per atom and volumes by 1.7% on average. Its competing phases and elements may have used any of our builds. Put on one zero, their energies agreed within 0.13 meV per atom in nine of ten, but about one magnetic run in fifty ended in another state."}, "notes": ["A learned potential took the relaxation's first steps, and DFT finished it. No distortion of lower symmetry was looked for, except any that an order of spins or orbitals brings, so the crystal may be unstable against one.", "The values with spin–orbit coupling rest on a further run, with no atom moved and the spins started along c. All the others leave it out.", "The hull is built from a list of measured and predicted phases of these elements, in the same method. Most of those were relaxed by a learned potential and then loosely by DFT, which in a few left the potential's cell as it was.", "In our tests the cohesive energies of 22 transition metals missed by 0.4 eV per atom on average, and a compound carries its elements' errors in proportion.", "The states at the Fermi level are averaged over about 0.1 eV.", "A label such as Te1 counts that element's sites, in the structure's order.", "The formation energy is relative to ω-Ti (lower in r²SCAN+rVV10 than its usual form), bcc V and trigonal Te.", "The relaxed crystal is itself among the listed phases, one from the Materials Project.", "r²SCAN+rVV10 can give a metal moments that are too large, or that the real one lacks, and can choose the wrong order."], "caution": "Some of these results are doubtful; see the notes after them.", "structure": {"cell": {"a": 14.408, "b": 3.896, "c": 6.887, "beta": 117.52}, "sites": [["Ti", "4i", 0.2519, 0, 0.295], ["V", "2a", 0, 0, 0], ["Te", "4i", 0.1095, 0, 0.4518], ["Te", "4i", 0.3654, 0, 0.0297]], "relaxed_in": "r²SCAN+rVV10", "before_relaxation": {"source": "a calculated one from the Materials Project", "space_group": "C2/m", "cell": {"a": 14.527, "b": 3.922, "c": 6.933, "beta": 117.57}, "sites": [["Ti", "4i", 0.2519, 0, 0.2956], ["V", "2a", 0, 0, 0], ["Te", "4i", 0.1106, 0, 0.4521], ["Te", "4i", 0.3648, 0, 0.0279]]}}, "values": {"formation_energy_eV_per_atom": -0.818, "energy_above_hull_meV_per_atom": 0, "cohesive_energy_eV_per_atom": 4.36, "band_gap_eV": 0.0, "states_at_fermi_level_per_eV_per_atom": 0.21, "unenhanced_sommerfeld_coefficient_mJ_per_K2_per_mol_of_atoms": 0.49, "density_g_per_cm3": 6.36, "volume_Å3_per_atom": 24.49, "magnetic_order": "ferrimagnetic", "kind_of_order_is_decided_in_this_method": true, "net_moment_μB_per_formula_unit": 1.0, "formation_energy_with_spin_orbit_eV_per_atom": -0.81, "band_gap_with_spin_orbit_eV": 0.0, "states_at_fermi_level_with_spin_orbit_per_eV_per_atom": 0.21, "dimensions_of_bonding": 3, "is_polar": false, "nearest_neighbours_Å": {"Ti–Te": 2.72, "V–Te": 2.76}, "neighbours": {"Ti": "6 Te at 2.72 to 2.96 Å, 1 V at 3.24 Å and 2 Ti at 3.45 Å [TiTe₆ octahedron, angles 79 to 102°]", "V": "6 Te (2 at 2.76 and 4 at 2.82 Å) and 2 Ti at 3.24 Å [VTe₆ octahedron]", "Te1": "3 Ti (1 at 2.72 and 2 at 2.76 Å) and 1 V at 2.76 Å", "Te2": "2 V at 2.82 Å and 3 Ti (2 at 2.86 and 1 at 2.96 Å)"}, "shortest_distances_of_other_pairs_Å": {"V–V": 3.9}, "lowest_mixture_of_other_formulas": [{"formula": "Ti5Te8", "space_group": "C2/m", "share_of_atoms": 0.464, "formation_energy_eV_per_atom": -0.867, "structure_is_from": "the Materials Project"}, {"formula": "VTe", "space_group": "P6_3/mmc", "share_of_atoms": 0.286, "formation_energy_eV_per_atom": -0.633, "structure_is_from": "the Materials Project"}, {"formula": "Ti3Te4", "space_group": "C2/m", "share_of_atoms": 0.25, "formation_energy_eV_per_atom": -0.875, "structure_is_from": "the Materials Project"}], "energy_above_that_mixture_meV_per_atom": -16}, "notes_on_the_results": {"notes": ["Through its 6 Te, Ti shares a face with 1 V, edges with 6 Ti, and corners with 6 V. Through its 6 Te, V shares faces with 2 Ti, edges with 2 V, and corners with 12 Ti.", "Learned potentials relaxed some other structures of this formula and put them higher, and DFT didn't calculate them, so one may still be lower. The nearest is in space group Cm, and is estimated to lie about 35 meV per atom higher.", "It has no gap, as the valence and conduction bands overlap, by at least 0.24 eV.", "With spin–orbit coupling it has no gap, as the valence and conduction bands, of both spins together, overlap by at least 0.21 eV. Without it there is none, as they overlap by at least 0.24 eV. The two overlaps come from different k-points, so a change in them needn't all be the coupling's."]}, "run_times": {"relaxation_and_ground_state": ["r²SCAN+rVV10 single point, 2 runs (7 atoms): 11 s (60 k-points, spin-polarised) and 11 s (200 k-points, light settings) on 4 vCPUs (AMD EPYC).", "r²SCAN+rVV10 single point, 19 runs (spin-polarised): from 7 s (7 atoms, 200 k-points, light settings) to 38 s (14 atoms, 320 k-points) on 16 vCPUs (AMD EPYC), summing to 4.5 min.", "r²SCAN+rVV10 relaxation, 3 runs (spin-polarised): from 27 s (7 atoms, 240 k-points, 6 steps) to 31 s (14 atoms, 135 k-points, 5 steps) on 16 vCPUs (AMD EPYC), summing to 86 s.", "r²SCAN+rVV10 single point with band energies, 5 runs (7 atoms, 640 k-points, spin-polarised): from 15 s (bands at 41 k-points) to 30 s (bands at 372 k-points) on 16 vCPUs (AMD EPYC), summing to 1.9 min.", "r²SCAN+rVV10 single point with density of states (7 atoms, 135 k-points, 1,080-point k-mesh for the density of states, spin-polarised): 15 s on 16 vCPUs (AMD EPYC).", "r²SCAN+rVV10+SOC single point with density of states (7 atoms, 135 k-points, 1,080-point k-mesh for the density of states): 52 s on 16 vCPUs (AMD EPYC).", "r²SCAN+rVV10+SOC single point with band energies (7 atoms, 135 k-points, bands at 20 k-points): 24 s on 16 vCPUs (AMD EPYC).", "Together these used 2.5 vCPU-hours."]}}